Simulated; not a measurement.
{"formula": "TlRuTeO6", "space_group": "P312", "property": "magnetocrystalline anisotropy and orbital moments", "method": {"name": "r²SCAN with spin–orbit coupling, in the projected form, by second variation", "program": "dft", "known_error": "On insulators with first-row d³ or high-spin d⁵ ions in our tests, it missed the measured anisotropy by up to 0.35 meV per magnetic atom. On eight of those in the DFT code, second variation missed by up to 0.13 meV, which was half of that crystal's measured value, and gave the wrong sign for one with a tiny anisotropy. r²SCAN has no unique form for spins that can tilt. On 60 random magnets with small cells, in the DFT code but with older PAW data and coarser k-meshes, the spin–orbit part in its multicollinear form, which we trust less, differed from the projected form's by a median of 21%, and had the other sign for 6. In the projected form, second variation came within 10% of self-consistent runs for 56 of the 58 of those that had both."}, "notes": ["These values belong to the calculated collinear order, which may well not be the real one, and another order would have others.", "With so heavy an element, second variation can be a third off a self-consistent result.", "With 4d and 5d ions we have set three insulators against measurements, whose sizes are uncertain by a factor of two or three. For SrRu₂O₆ and NaOsO₃ r²SCAN gave the measured easy axis, but a smaller size, by up to about five times, or fifteen with canting left out. For (NH₄)₂ReF₆, with rubidium standing in for its ammonium, it gave about twice the size that a powder's susceptibility suggests, and the other sign.", "The anisotropy is for 0 K, and includes the dipolar energy. We haven't tested the orbital moments against measurements.", "The remaining notes are on the crystal's structure and ground state.", "The magnetic orders were compared without spin–orbit coupling, which is strong on Ru, and can change which is lowest.", "r²SCAN can choose the wrong magnetic order, or give one to a crystal that really has none."], "caution": "The crystal's structure or ground state is in some doubt; see the notes after the results.", "structure": {"cell": {"a": 5.202, "c": 6.176}, "sites": [["Tl", "1a", 0, 0, 0], ["Ru", "1d", "1/3", "2/3", 0.5], ["Te", "1f", "2/3", "1/3", 0.5], ["O", "6l", -0.0015, 0.3789, 0.6748]], "relaxed_in": "r²SCAN", "starting_structure": "a calculated one from the Alexandria database"}, "values": {"anisotropy_constant_MJ_per_m3": 1.24, "anisotropy_energy_meV_per_magnetic_atom": 1.1, "easy_axis": "[−0.02 0 1]", "hard_axis": "[120]", "direction_is_clear_of_the_known_error": true, "orbital_moments_μB": {"spins along [−0.02 0 1]": {"Ru": -0.018, "O": 0.004}, "spins along [1 0 0.02]": {"Ru": -0.009, "O": 0.003}}}, "ground_state": {"method": "r²SCAN", "program": "dft", "energy_above_hull_meV_per_atom": 24, "magnetic_order": "antiferromagnetic", "kind_of_order_is_decided_in_this_method": false}, "notes_on_the_results": {"notes": ["In the calculated order, spins are opposed in 2/3 of the Ru–Ru pairs at 5.20 Å and in all at 6.18 Å. The real crystal's pattern can be another.", "Spin–orbit coupling is added to the collinear state by second variation. In r²SCAN the spin moments within atomic spheres are Ru ±1.50, O ±0.11 μB. Without spin–orbit coupling, and on a rough k-mesh, the gap is about 0.8 eV.", "The easiest direction is [−0.02 0 1]. Spins along [1 0 0.02] cost 1.12 meV per magnetic atom more, and along [120], the hardest, 1.16. The barrier between the first two is K = 1.24 MJ/m³. The order has less symmetry than the crystal, and this is for the domain whose spins are reversed by the shortest step along [110] and kept by that along a.", "In meV per magnetic atom, the energy along [1 0 0.02] less that along [−0.02 0 1] is made of +1.13 from spin–orbit coupling in second variation and −0.01 from the dipolar fields between the atoms (without a sample's shape). Half the change in each element's spin–orbit energy is Tl −0.06, Ru +1.03, Te +0.12, O +0.09. That splits what two elements cause together equally between them, and would add up to the first part if second order were exact.", "Orbital moments are means over a site's atoms, projected on orthogonalised (Löwdin) atomic orbitals, in second variation, and positive where parallel to the atom's spin.", "The dipolar part is summed over the spin density of the run without spin–orbit coupling. It leaves out each atom's field on itself, taking an atom to be all the points that lie nearest to it. With touching spheres as the atoms, it would be +0.00 meV per magnetic atom, in place of −0.01.", "In its projected form, r²SCAN sees the spin density only along the direction that is being tested, so a tilt of the spins away from that direction has no exchange field.", "The finest k-mesh has 360 points, with a smearing of 0.05 eV. The directions are compared by their free energies at that smearing. The PAW data and the cutoff, of 594 eV, are the defaults of the DFT code.", "The remaining notes are on the crystal's structure and ground state.", "The magnetic order is undecided, since the states that were compared may fill their orbitals differently.", "Without a U, the gap in r²SCAN of a compound with moments on an open d shell can be several times too narrow."]}, "run_times": {"this_property": ["r²SCAN single point (18 atoms, 45 k-points, spin-polarised): 24 s on 4 vCPUs (Intel Xeon).", "NumPy and SciPy, dipolar sum over the spin density: 11 s on 4 vCPUs (Intel Xeon).", "r²SCAN single point with force-theorem magnetic anisotropy, continued from the converged state (18 atoms, 45 k-points, 360-point k-mesh for the non-self-consistent bands, spin-polarised): 5.3 min on 4 vCPUs (Intel Xeon).", "Together these used 24 vCPU-minutes."]}}